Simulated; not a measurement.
{"formula": "SiO2", "space_group": "C222_1", "property": "point defect", "of": {"defect": "N on O's site", "site": ["O", "4b", 0, 0.1542, 0.25]}, "method": {"name": "HSE06 supercell at one k-point, with the atoms held where r²SCAN left them after a search in PBEsol, and corrected for its size", "program": "VASP 6.6.1, with our DFT code for the band gap and the permittivities, and pydefect 0.10.1 for the correction"}, "notes": ["Each charge's spin was chosen at a k-point that splits degenerate levels, and in PBEsol unless another came close there, so a higher one may be the true one. Only the nearest neighbours are listed, so longer bonds may be left out.", "The remaining notes are on the crystal's structure and ground state.", "The gap in r²SCAN is typically 20 to 30% too narrow, by our tests."], "caution": "Some of these results are doubtful; see the notes after them.", "structure": {"cell": {"a": 4.933, "b": 8.82, "c": 8.209}, "sites": [["Si", "8c", 0.0906, 0.1639, 0.4372], ["O", "4a", 0.809, 0, 0], ["O", "4b", 0, 0.1542, 0.25], ["O", "8c", 0.161, 0.2181, 0.9515]], "relaxed_in": "r²SCAN", "starting_structure": "a calculated one from the Materials Project"}, "values": {"host_band_gap_eV": 7.49, "stable_charges": [1, 0, -1], "transition_levels": [{"charges": "+1/0", "above_valence_band_eV": 1.24, "below_conduction_band_eV": 6.25}, {"charges": "0/-1", "above_valence_band_eV": 3.69, "below_conduction_band_eV": 3.8}]}, "ground_state": {"method": "r²SCAN", "program": "our DFT code", "energy_above_hull_meV_per_atom": 9, "magnetic_order": "none"}, "notes_on_the_results": {"notes": ["Charges from +1 to −1 were calculated, in a supercell of 48 atoms whose images lie 9.6 Å apart. There, at one mean-value k-point, away from Γ, VASP relaxed 13 defect structures with PBEsol, and then, with r²SCAN, the best at each charge that the defect held. A relaxation stops, often at its first step in the second functional, once it is predicted to gain under 4 meV more in the first or 8 meV in the second, and that gain is counted. One that runs out of steps may have up to 50 meV left. The size correction (after Kumagai and Oba) uses a static permittivity of 3.8 to 3.9 by axis. Of three sites it is on the one that is lowest at a charge of −1, by 0.02 and 0.03 eV in PBEsol. Its other charges were started only there, and on another site its levels may differ. Of the four sites that O has, only three were calculated.", "VASP then ran HSE06 on three of the defect's structures and on the perfect cell, with the atoms held. Those are the states that were stable in r²SCAN or might become so, and the hybrid hasn't tested any other charge. The valence-band top is the perfect cell's highest level, moved by r²SCAN's step from its k-point to the true top, and the gap of 7.5 eV is HSE06's by our DFT code.", "As the Fermi level rises through the gap, the defect's charge goes from +1 to 0, then −1. (+1/0) lies 1.24 eV above the valence-band top and 6.25 eV below the conduction-band bottom. (0/−1) lies 3.69 eV above the valence-band top and 3.80 eV below the conduction-band bottom.", "Counting from the valence-band top, the study from r²SCAN's energies, in the same gap, has (+1/0) at 1.34 eV; (0/−1) at 3.72 eV.", "At a charge of −1, it has 2 Si at 1.60 Å, where O had 2 Si at 1.60 Å, and lies 0.3 Å off the site. At a charge of 0, with one unpaired electron and 84% of the atoms' spin on one N, it has 2 Si at 1.69 Å, where O had 2 Si at 1.60 Å, and lies 0.4 Å off the site. At a charge of +1, with two unpaired electrons and 81% of the atoms' spin on one N, it has 2 Si at 1.78 Å, where O had 2 Si at 1.60 Å.", "At a charge of +1 at least one starting structure didn't settle, or rearranged the whole cell, and is left out.", "HSE06 often makes so wide a gap too narrow, by a few tenths of an eV or, in the widest, by over 2 eV, so levels may lie further from one edge or both than is given, and one just inside the true gap may be missed.", "The remaining notes are on the crystal's structure and ground state.", "The crystal's relaxation began in space group P2_1 with 12 atoms in the primitive cell, and ended within 0.03 Å of the higher symmetry of space group C222_1.", "The crystal lies 9 meV per atom above another structure of this formula, a measured one (COD 9005017) in space group P3_221."], "on_the_method": {"known_error": "Only two deep acceptors' levels were checked, which were 0.06 and 0.13 eV deeper than measured."}}, "run_times": {"this_property": ["Our DFT code, r²SCAN single point, 2 runs (12 atoms): 14 s (48 k-points) and 34 s (256 k-points) on 4 vCPUs (AMD EPYC).", "Our DFT code, HSE06 single point with band energies (12 atoms, 32 k-points, bands at 1 k-point): 30 s on 16 vCPUs (AMD EPYC).", "Our DFT code, r²SCAN single point with band energies (12 atoms, 108 k-points, bands at 4 k-points): 21 s on 4 vCPUs (AMD EPYC).", "Our DFT code, r²SCAN DFPT Γ-point phonons, permittivity and Born charges with their ground state (12 atoms, 48 k-points, further k-points of its own for the field's response): 19 s on 16 vCPUs (AMD EPYC).", "pydefect, finite-size charge corrections, 13 runs: 1 to 3 s each on 4 vCPUs (AMD EPYC), summing to 28 s.", "Its runs, timed or not, include those on the perfect crystal, and the semilocal search for the defect's structures."]}}